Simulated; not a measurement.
{"formula": "SrVRuAs2", "space_group": "I-4m2", "property": "magnetic ground state among collinear orders", "method": {"name": "r²SCAN", "program": "dft", "known_error": "On metals of V to Ni other than oxides and halides in our tests, it told rightly whether a magnet has a net moment or is an antiferromagnet in 82 of 96, made strong magnets' net moments 14% too large on average, and gave moments to 13 of 22 that have no magnetic order. Its competing phases and elements may have used any of our builds. Put on one zero, their energies agreed within 0.13 meV per atom in nine of ten, but about one magnetic run in fifty ended in another state."}, "notes": ["The moments are spins alone, and a site's is that within a sphere whose radius is about 0.4 of its atom's shortest bond.", "Plain r²SCAN's moments in the antiferromagnetic metals that we tested were about right where the measured ones are large, but 1 to 2 μB too high where those are about 2 μB or less. Plain r²SCAN also gives moments, small or large, to many metals that have no magnetic order."], "caution": "Some of these results are doubtful; see the notes after them.", "structure": {"cell": {"a": 3.957, "c": 12.962}, "sites": [["Sr", "2a", 0, 0, 0], ["V", "2c", 0, 0.5, 0.25], ["Ru", "2d", 0, 0.5, 0.75], ["As", "4e", 0, 0, 0.365]], "relaxed_in": "r²SCAN", "starting_structure": "a calculated one from the Alexandria database"}, "values": {"magnetic_order": "antiferromagnetic", "kind_of_order_is_decided_in_this_method": true, "net_moment_μB_per_formula_unit": 0.0, "site_moments_μB": {"V": [1.36, -1.36], "As": [0.05, -0.05, 0.0]}, "list_of_orders": [{"order": "the ground state's order (spins opposed in half of the V–V pairs at 3.94 Å and half at 7.10 Å)", "energy_meV_per_magnetic_atom": -18.6}, {"order": "spins opposed in none of the V–V pairs at 3.94 Å and all at 7.10 Å", "energy_meV_per_magnetic_atom": -7.8}, {"order": "parallel spins", "energy_meV_per_magnetic_atom": 0}, {"order": "spins opposed in 1/4 of the V–V pairs at 3.94 Å and 3/4 at 7.10 Å", "energy_meV_per_magnetic_atom": 1.0}]}, "ground_state": {"method": "r²SCAN", "program": "dft", "energy_above_hull_meV_per_atom": 57}, "notes_on_the_results": {"notes": ["By their coarse meshes of k-points, the list's energies can be several meV off.", "Spins are opposed in half of the V–V pairs at 3.96 Å and in all at 5.60 Å. The spins form alternating (101) layers, 3.8 Å apart.", "This is the lowest state found from six collinear starts. The list's distances and energies, per V, are from rougher runs with fewer k-points, on the structure relaxed from parallel spins. With the two compared states relaxed and with the full k-points, this state lies 24 meV per V below parallel spins. The list leaves out the state without moments, which lies at +84.", "In its magnetic order, a distortion strains the crystal by up to 0.8%, which is averaged out in the structure that is given."]}}